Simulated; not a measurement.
{"formula": "PbSeO3", "space_group": "P2_1/m", "property": "orbital make-up of the electronic states", "method": {"name": "r²SCAN, with Löwdin's projections of the states", "program": "our DFT code", "known_error": "In our tests on 61 crystals, our DFT code and VASP agreed within 0.05 eV on a centre and 1 point on a share nine times in ten, but another choice of orbitals often changes a share by 10 to 60% of itself, and typically moves a centre by 0.1 eV, or by 0.3 for an early metal's d and 0.7 for a metal's p."}, "notes": ["Our DFT code projects the states on free atoms' orbitals, made orthogonal by Löwdin's method, and our own script averages over energy, so counts and shares are approximate.", "A shell's centre is the mean energy of the middle 80% of its filled states, over all its element's atoms, and its marks are the means around their 10% and 90% points. Its count includes its share of the bonds, so a formally empty shell has one too.", "What a shell has below the lowest energy that is counted, as in the 2s bands of N, O and F, is left out, so its count can be short.", "Energies are from the valence-band top, and states are counted down to −12 eV, or −17 for Pb 6s. A shell may have gaps between its marks, so its centre is a mean and needn't be a level. Weight in a distant band can pull a mark far out, and the centre too.", "The shares of the highest filled and the lowest empty state are means over any states that are degenerate with them. Those within 0.3 eV can differ, since a flatter band nearby can outweigh that state.", "The rest of the states lies in shells that aren't named, such as most elements' outer s, or in no orbital, as between the atoms.", "These states are calculated without spin–orbit coupling, which would split Pb 6p and Se 4p.", "The remaining notes are on the crystal's structure and ground state.", "The gap in r²SCAN is typically 20 to 30% too narrow, by our tests.", "With spin–orbit coupling a gap in r²SCAN is usually too narrow, so it needn't be nearer the real one than the gap without."], "values": {"filled_shells": {"Pb 6s": {"electrons_per_atom": 1.9, "centre_eV": -5.57, "lower_mark_eV": -7.4, "upper_mark_eV": -0.8}, "Pb 6p": {"electrons_per_atom": 0.9, "centre_eV": -3.28, "lower_mark_eV": -6.5, "upper_mark_eV": -1.2}, "Se 4p": {"electrons_per_atom": 2.1, "centre_eV": -5.05, "lower_mark_eV": -7.1, "upper_mark_eV": -1.6}, "O 2p": {"electrons_per_atom": 4.9, "centre_eV": -2.87, "lower_mark_eV": -6.4, "upper_mark_eV": -0.9}}, "shares_within_0.3_eV_of_the_valence_band_top_percent": {"O 2p": 67, "Pb 6s": 14, "Se 4p": 6, "Pb 6p": 2, "the rest": 10}, "shares_within_0.3_eV_of_the_conduction_band_bottom_percent": {"Pb 6p": 33, "Se 4p": 30, "O 2p": 20, "the rest": 18}, "shares_of_the_highest_filled_state_percent": {"O 2p": 67, "Pb 6s": 13, "Se 4p": 5, "Pb 6p": 2, "the rest": 13}, "shares_of_the_lowest_empty_state_percent": {"Pb 6p": 60, "Se 4p": 8, "O 2p": 7, "Pb 6s": 1, "the rest": 24}}, "structure": {"cell": {"a": 4.568, "b": 5.537, "c": 6.593, "beta": 106.62}, "sites": [["Pb", "2e", 0.1304, 0.25, 0.3019], ["Se", "2e", 0.4096, 0.25, 0.8393], ["O", "2e", 0.7917, 0.25, 0.8798], ["O", "4f", 0.2941, 0.0148, 0.6657]], "relaxed_in": "r²SCAN", "starting_structure": "a measured one from the Crystallography Open Database"}, "ground_state": {"method": "r²SCAN", "program": "our DFT code", "energy_above_hull_meV_per_atom": 0, "magnetic_order": "none"}, "run_times": {"this_property": ["Our DFT code, r²SCAN single point with density of states (10 atoms, 120 k-points, 1,170-point k-mesh for the density of states): 15 s on 16 vCPUs (AMD EPYC)."]}}